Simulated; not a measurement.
{"formula": "KLi2Cu3As2", "space_group": "R-3m", "property": "band gap", "method": {"name": "HSE06, without phonons or spin–orbit coupling, but for the values that name the coupling", "program": "dft", "known_error": "In our tests on 80 compounds of Cu or Ag, HSE06 missed the measured gap by 0.35 eV on average, and was usually too narrow."}, "notes": ["Coordinates of k are in the reciprocal axes of the conventional cell."], "values": {"band_gap_eV": 0.82, "gap_type": "indirect", "valence_top_at": "zone-boundary point k = (0, 0, 1.5)", "conduction_bottom_at": "zone-boundary point k = (0, 0.5, 1)", "least_direct_gap_eV": 0.89, "least_direct_gap_at": "zone-boundary point k = (0, 0, 1.5)", "band_gap_with_spin_orbit_eV": 0.76}, "structure": {"cell": {"a": 4.972, "c": 22.201}, "sites": [["K", "3a", 0, 0, 0], ["Li", "6c", 0, 0, 0.432], ["Cu", "9d", 0.5, 0, 0.5], ["As", "6c", 0, 0, 0.2508]], "relaxed_in": "r²SCAN", "starting_structure": "a calculated one, made by putting other elements into a structure from the Materials Project or the Crystallography Open Database and relaxing it with the learned potential PET-OMat"}, "ground_state": {"method": "r²SCAN", "program": "dft", "energy_above_hull_meV_per_atom": 38, "band_gap_eV": 0.39, "magnetic_order": "none"}, "notes_on_the_results": {"notes": ["The gap with spin–orbit coupling is HSE06's, less the 0.06 eV that the coupling takes from the gap in r²SCAN on this structure."]}, "run_times": {"this_property": ["HSE06 single point with band energies (8 atoms, 108 k-points, bands at 2 k-points): 16 s on 16 vCPUs (AMD EPYC 9R45).", "r²SCAN+SOC single point with band energies (8 atoms, 108 k-points, with a search for the band edges over many further k-points): 9 s on 16 vCPUs (Intel Xeon).", "Together these used 6.7 vCPU-minutes.", "Of these, the runs added for a study of the band edges with spin–orbit coupling (methods run: r²SCAN+SOC) used 2.4 vCPU-minutes.", "A calculation may also rest on runs that weren't added for it."]}}